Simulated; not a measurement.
{"material": "amorphous SiO₂/largely crystalline HfO₂ with an oxide layer of 75% B and 25% Li", "family": "dipole layers between amorphous silica and largely crystalline hafnia", "design": {"dopant": "Li", "codopant": "B", "share": 75}, "added_cations_1e14_per_cm2": {"B": 5.44, "Li": 1.81}, "method": "Learned potentials made this structure. NEP89 quenched the two films, and PET-MAD relaxed them, and then, with every mass set to 25 u, melted the middle of the stack at 5000 K, held it at 3200 K for 4.5 ps, cooled it to 1400 K in 9 ps and then to 100 K, and relaxed it. r²SCAN at 500 eV (PAW, Γ point, dipole correction) then relaxed it for up to 12 steps, towards 0.12 eV/Å. Atoms tagged 0 stayed where the potentials put them, and those tagged 2 moved as one body. The undoped stacks' and crystalline oxides' values were calculated beforehand in the DFT code, with the same PAW files. A threshold shift is the vacuum step of a blank, which is the same stack with a layer of HfO₂, less this stack's.", "check_against_measurements": "This method missed its check: for six elements, differences between mean shifts were 0.32 V off, where 0.25 was allowed and predicting no change gives 0.44. That supports a large change's direction, and not its size. The other quantities are unchecked. No measured shift was compared for B. No measured shift was compared for Li.", "limits": "There is no silicon channel, gate metal or fixed charge, and the layer was put at the interface by hand. The potentials have no explicit long-range electrostatics. PET-MAD's energies favour large dipoles more than r²SCAN's do, so it probably exaggerates differences between layers. The slab's free faces can set its gap. The melt's height is fixed by an assumed volume for each oxide, which the added thickness mostly repeats.", "note": "This is one small glass. Its step scatters from glass to glass by 0.6 to 1.2 V, depending on the layer, so only the mean of many is a prediction. A state's shares are as the DFT code divides it among the atoms, and another division would give other shares.", "zero_of_the_shifts": "The blank only adds HfO₂ to HfO₂, which should shift nothing, yet its vacuum step lies 0.26 ± 0.05 V from that of the stack with no layer, for an unknown cause. So the zero of these shifts is unsure by about that much, and those from the blank were mostly more negative than the measured ones.", "threshold_shift_of_all_cells_V": {"mean": -0.619, "standard_error": 0.096, "cells": 128, "mean_from_the_stack_with_no_layer": -0.355}, "r2SCAN": {"vacuum_step_hafnia_less_silica_eV": 1.139, "slab_gap_eV": 2.426, "highest_filled_state_shares": {"O": 0.95, "Si": 0.0, "Hf": 0.05, "Li": 0.0, "B": 0.0}, "lowest_empty_state_shares": {"O": 0.57, "Si": 0.43, "Hf": 0.0, "Li": 0.0, "B": 0.0}, "threshold_shift_V": -2.664, "largest_force_left_eV_per_angstrom": 0.12, "dopants": {"B": {"effective_coordination_number": 2.98, "oxygen_bond_angstrom": 1.366, "share_of_its_oxygens_on_Si": 0.25, "share_of_its_oxygens_on_Hf": 0.62}, "Li": {"effective_coordination_number": 2.75, "oxygen_bond_angstrom": 1.922, "share_of_its_oxygens_on_Si": 0.17, "share_of_its_oxygens_on_Hf": 0.83}}, "Si_O_Si_bridges": 42, "oxygens_on_one_Si": 11, "O_O_bonds": 0}, "structure_from_the_learned_potentials": {"cell_angstrom": [10.5, 10.5, 28.0], "elements": "O Si Si O O O Si O O O O Si O Si Si O Si Si O O O Si Si O O O O O O O O O Si O O O Si Si O O O Si O O O O Si O Si O Si O O O O Si O O Si Si O O Si Si O O Si O Si O O O Hf O O Hf O O Hf O O O Hf Hf Hf O O Hf O O Hf O O Hf O O O Hf O O O O O O Hf Hf O O O O O O O O O O O Hf Hf O O O O O O Hf Hf O O Hf O O Hf Hf Hf O O O O Hf O Hf Hf Hf O O O Li B O O B O B B O B B Li O O O", "tags": "110111100111101011111011101101111001010000000011000001100111110010010000122122112221122122111222111111122111211212221221112122122211222221111221111111111111111111", "positions_angstrom": [[1.213, 2.465, 9.701], [1.673, 8.046, 9.188], [0.545, 3.571, 8.679], [0.793, 3.008, 12.357], [0.243, 4.805, 9.664], [8.833, 1.967, 9.893], [4.365, 0.966, 11.688], [4.433, 6.752, 5.092], [5.133, 9.379, 5.588], [9.874, 6.843, 14.205], [4.852, 5.509, 9.32], [9.698, 5.565, 10.589], [9.484, 9.411, 12.708], [8.955, 9.348, 6.729], [5.284, 8.713, 11.607], [5.259, 4.156, 5.148], [0.574, 6.92, 13.105], [7.942, 9.624, 13.154], [1.729, 6.168, 13.91], [5.049, 1.042, 10.2], [8.86, 4.392, 11.301], [8.358, 6.497, 7.982], [2.149, 9.044, 14.131], [5.418, 1.464, 12.827], [3.079, 1.924, 11.592], [4.256, 7.725, 7.53], [8.872, 6.533, 9.541], [10.481, 6.477, 11.663], [6.817, 6.023, 7.906], [2.478, 0.064, 13.815], [6.331, 4.983, 17.258], [6.803, 9.115, 12.127], [5.721, 10.378, 9.302], [9.848, 2.943, 7.705], [9.446, 10.3, 7.943], [4.839, 7.329, 12.243], [4.066, 5.213, 5.526], [1.489, 2.001, 11.291], [5.896, 3.523, 7.559], [5.955, 1.586, 5.633], [10.474, 4.151, 5.416], [6.244, 3.152, 6.013], [1.408, 8.662, 7.766], [2.59, 8.597, 5.525], [10.284, 9.016, 5.803], [8.441, 7.936, 7.303], [8.003, 3.149, 10.695], [0.96, 0.504, 11.575], [6.064, 0.06, 6.247], [7.864, 3.404, 5.826], [1.165, 8.214, 6.233], [2.559, 4.74, 5.079], [1.379, 4.453, 7.582], [7.3, 10.483, 9.38], [1.203, 8.467, 12.837], [1.242, 4.994, 6.03], [0.971, 6.608, 6.062], [2.543, 6.733, 9.214], [0.134, 9.639, 11.539], [8.829, 0.388, 9.358], [5.332, 8.907, 9.941], [6.967, 3.956, 9.751], [9.262, 3.897, 6.49], [3.867, 6.323, 8.319], [1.122, 8.662, 10.469], [5.434, 0.229, 7.746], [4.122, 8.143, 5.932], [9.546, 9.921, 10.375], [6.134, 4.733, 8.62], [9.126, 5.378, 7.132], [7.634, 10.082, 6.09], [3.843, 5.244, 7.125], [8.068, 6.795, 15.169], [5.576, 7.736, 21.105], [5.574, 10.459, 20.911], [2.229, 1.221, 15.394], [9.075, 7.735, 21.103], [7.327, 5.249, 22.866], [0.622, 5.526, 15.6], [4.802, 8.696, 18.081], [9.078, 10.458, 20.912], [0.325, 2.808, 22.916], [9.075, 3.956, 22.493], [7.551, 9.519, 16.601], [3.143, 8.351, 16.756], [3.824, 5.25, 22.866], [9.073, 2.484, 21.103], [8.944, 5.559, 18.69], [3.824, 8.058, 22.918], [7.325, 2.808, 22.921], [5.661, 0.028, 18.715], [9.437, 9.697, 17.169], [7.243, 1.309, 19.314], [9.077, 9.205, 22.495], [0.326, 8.057, 22.918], [0.326, 10.5, 22.868], [7.85, 8.818, 14.576], [2.103, 5.527, 18.688], [3.328, 2.733, 15.059], [7.7, 3.346, 16.233], [3.118, 10.446, 16.707], [7.332, 6.546, 19.235], [5.486, 3.466, 15.579], [0.324, 5.25, 22.866], [2.076, 3.955, 22.492], [4.653, 6.551, 14.163], [6.592, 6.096, 14.21], [4.561, 6.821, 16.251], [7.325, 10.498, 22.868], [1.852, 8.866, 18.277], [1.569, 1.87, 17.275], [9.077, 5.209, 20.908], [10.489, 4.077, 14.354], [2.076, 10.458, 20.911], [5.576, 5.21, 20.91], [5.576, 2.484, 21.106], [7.416, 9.401, 18.646], [5.576, 3.956, 22.493], [7.325, 6.62, 21.392], [3.857, 6.366, 19.107], [6.181, 0.362, 16.814], [8.676, 3.673, 18.426], [2.076, 2.484, 21.103], [3.531, 8.284, 14.515], [3.826, 2.808, 22.919], [3.825, 1.369, 21.394], [8.969, 0.358, 18.804], [7.326, 8.057, 22.92], [2.074, 5.209, 20.91], [2.076, 9.205, 22.494], [1.333, 8.842, 15.504], [0.267, 6.253, 19.225], [0.324, 6.62, 21.392], [5.576, 9.206, 22.495], [0.324, 1.369, 21.393], [2.075, 7.736, 21.102], [3.825, 10.499, 22.869], [1.938, 6.528, 16.864], [0.331, 0.973, 19.319], [2.13, 0.274, 18.656], [9.366, 5.993, 16.626], [7.324, 1.37, 21.394], [3.825, 6.62, 21.392], [5.613, 6.741, 18.042], [0.463, 1.808, 14.459], [7.332, 2.499, 11.984], [8.956, 1.676, 17.189], [0.373, 8.575, 17.09], [8.426, 2.905, 17.343], [0.875, 4.175, 17.127], [4.186, 9.875, 11.974], [0.44, 2.962, 13.715], [7.102, 7.581, 16.7], [6.456, 3.981, 16.373], [1.69, 3.176, 17.638], [4.09, 4.706, 14.089], [4.313, 3.657, 14.91], [6.773, 1.554, 12.773], [9.268, 2.027, 15.335], [3.896, 0.974, 19.251], [2.622, 3.619, 18.515], [7.62, 0.704, 13.478]]}, "structure_after_r2SCAN": {"cell_angstrom": [10.5, 10.5, 28.0], "elements": "O Si Si O O O Si O O O O Si O Si Si O Si Si O O O Si Si O O O O O O O O O Si O O O Si Si O O O Si O O O O Si O Si O Si O O O O Si O O Si Si O O Si Si O O Si O Si O O O Hf O O Hf O O Hf O O O Hf Hf Hf O O Hf O O Hf O O Hf O O O Hf O O O O O O Hf Hf O O O O O O O O O O O Hf Hf O O O O O O Hf Hf O O Hf O O Hf Hf Hf O O O O Hf O Hf Hf Hf O O O Li B O O B O B B O B B Li O O O", "tags": "110111100111101011111011101101111001010000000011000001100111110010010000122122112221122122111222111111122111211212221221112122122211222221111221111111111111111111", "positions_angstrom": [[1.191, 2.471, 9.659], [1.77, 8.147, 9.216], [0.545, 3.571, 8.679], [0.781, 3.165, 12.296], [0.25, 4.827, 9.638], [8.749, 1.819, 9.932], [4.322, 1.119, 11.639], [4.433, 6.752, 5.092], [5.133, 9.379, 5.588], [9.542, 6.958, 14.051], [4.852, 5.501, 9.314], [9.675, 5.546, 10.558], [9.272, 9.813, 12.659], [8.955, 9.348, 6.729], [5.116, 8.855, 11.62], [5.259, 4.156, 5.148], [0.317, 7.041, 13.064], [7.755, 9.814, 13.158], [1.512, 6.444, 13.92], [5.148, 1.122, 10.209], [8.881, 4.33, 11.243], [8.358, 6.497, 7.982], [1.855, 9.247, 14.084], [5.27, 1.733, 12.803], [3.016, 2.012, 11.448], [4.256, 7.725, 7.53], [8.829, 6.507, 9.533], [10.402, 6.548, 11.583], [6.817, 6.023, 7.906], [2.178, 0.247, 13.691], [6.041, 5.178, 17.152], [6.642, 9.299, 12.093], [5.703, 10.39, 9.311], [9.848, 2.943, 7.705], [9.446, 10.3, 7.943], [4.619, 7.489, 12.232], [4.066, 5.213, 5.526], [1.418, 2.096, 11.27], [5.896, 3.523, 7.559], [5.955, 1.586, 5.633], [10.474, 4.151, 5.416], [6.244, 3.152, 6.013], [1.408, 8.662, 7.766], [2.59, 8.597, 5.525], [10.284, 9.016, 5.803], [8.441, 7.936, 7.303], [7.985, 3.093, 10.684], [0.742, 0.672, 11.511], [6.064, 0.06, 6.247], [7.864, 3.404, 5.826], [1.165, 8.214, 6.233], [2.559, 4.74, 5.079], [1.379, 4.453, 7.582], [7.289, 10.27, 9.364], [0.866, 8.64, 12.774], [1.242, 4.994, 6.03], [0.971, 6.608, 6.062], [2.558, 6.769, 9.203], [0.066, 9.733, 11.582], [8.807, 0.237, 9.394], [5.134, 8.987, 9.947], [6.981, 3.918, 9.718], [9.262, 3.897, 6.49], [3.867, 6.323, 8.319], [1.376, 8.902, 10.477], [5.434, 0.229, 7.746], [4.122, 8.143, 5.932], [9.579, 9.664, 10.288], [6.134, 4.733, 8.62], [9.126, 5.378, 7.132], [7.634, 10.082, 6.09], [3.843, 5.244, 7.125], [7.726, 6.928, 15.095], [5.21, 7.998, 20.959], [5.209, 10.721, 20.765], [1.891, 1.371, 15.31], [8.71, 7.997, 20.957], [6.962, 5.511, 22.72], [0.301, 5.726, 15.554], [4.495, 8.894, 17.952], [8.712, 10.72, 20.766], [-0.041, 3.07, 22.77], [8.71, 4.218, 22.347], [7.221, 9.691, 16.514], [2.831, 8.551, 16.722], [3.459, 5.512, 22.72], [8.708, 2.746, 20.957], [8.591, 5.747, 18.6], [3.459, 8.32, 22.772], [6.96, 3.07, 22.776], [5.306, 0.3, 18.556], [9.11, 9.885, 17.094], [6.876, 1.57, 19.146], [8.711, 9.467, 22.349], [-0.039, 8.319, 22.772], [-0.039, 10.762, 22.723], [7.65, 8.931, 14.512], [1.752, 5.743, 18.6], [3.002, 2.862, 14.946], [7.395, 3.593, 16.019], [2.806, 10.633, 16.614], [7.005, 6.793, 19.095], [5.121, 3.653, 15.531], [-0.041, 5.512, 22.72], [1.711, 4.217, 22.347], [4.28, 6.682, 14.133], [6.223, 6.23, 14.181], [4.191, 6.948, 16.172], [6.96, 10.76, 22.722], [1.522, 9.079, 18.196], [1.253, 2.078, 17.16], [8.712, 5.471, 20.763], [10.355, 4.318, 14.173], [1.711, 10.72, 20.765], [5.211, 5.472, 20.764], [5.211, 2.746, 20.96], [7.048, 9.655, 18.528], [5.211, 4.218, 22.347], [6.96, 6.882, 21.247], [3.482, 6.626, 18.966], [5.838, 0.534, 16.643], [8.383, 3.869, 18.22], [1.711, 2.746, 20.958], [3.229, 8.491, 14.455], [3.46, 3.07, 22.773], [3.46, 1.631, 21.248], [8.614, 0.618, 18.662], [6.961, 8.319, 22.774], [1.709, 5.471, 20.764], [1.71, 9.467, 22.348], [0.984, 9.113, 15.414], [-0.094, 6.481, 19.076], [-0.041, 6.882, 21.246], [5.211, 9.468, 22.349], [-0.041, 1.631, 21.247], [1.71, 7.998, 20.956], [3.46, 10.761, 22.724], [1.57, 6.766, 16.776], [-0.03, 1.234, 19.17], [1.767, 0.494, 18.566], [9.043, 6.194, 16.528], [6.959, 1.632, 21.249], [3.46, 6.882, 21.246], [5.281, 6.922, 17.96], [0.144, 2.006, 14.348], [7.324, 2.535, 12.016], [8.595, 1.867, 16.978], [0.034, 8.745, 17.034], [8.117, 3.119, 17.13], [0.555, 4.36, 17.002], [4.085, 10.064, 11.991], [0.268, 3.159, 13.612], [6.725, 7.762, 16.57], [6.141, 4.192, 16.242], [1.383, 3.379, 17.528], [3.762, 4.823, 13.951], [3.983, 3.798, 14.804], [6.624, 1.714, 12.832], [8.862, 2.048, 15.102], [3.533, 1.218, 19.106], [2.306, 3.84, 18.398], [7.347, 0.843, 13.634]]}, "run_times": ["melt and quench of 2 cells with the learned potential PET-MAD, 64 runs (162 atoms): 2,270 to 5,914 s each on 4 vCPUs (AMD EPYC, Intel Xeon).", "r²SCAN relaxation, 128 runs (162 atoms): 100 to 643 s each on 16 vCPUs (AMD EPYC, Intel Xeon).", "HSE06 single point, 4 runs (162 atoms): 391 to 588 s each on 16 vCPUs (AMD EPYC)."]}